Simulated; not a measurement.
{"formula": "LaRuIrSi2", "space_group": "I-4m2", "property": "plasma frequency and Fermi velocity", "method": {"name": "r²SCAN", "program": "The DFT code and BoltzTraP2 26.3.1", "known_error": "In our tests on 28 metals, its plasma frequencies missed the measured ones by 13% in the median and were mostly too high, most of all in the magnets Fe and FeSn, at 1.7 and 2.6 times the measured."}, "notes": ["BoltzTraP2 interpolated the bands from 210 irreducible k-points. The sums over the Fermi surface are at 300 K, without spin–orbit coupling. The plasma frequency is Drude's, unscreened. All electrons are taken to have one mean free path λ, which isn't calculated. Correlations that make electrons heavier are left out."], "structure": {"cell": {"a": 4.182, "c": 10.151}, "sites": [["La", "2a", 0, 0, 0], ["Ru", "2c", 0, 0.5, 0.25], ["Ir", "2d", 0, 0.5, 0.75], ["Si", "4e", 0, 0, 0.3648]], "relaxed_in": "r²SCAN", "starting_structure": "a calculated one from the Open Quantum Materials Database"}, "values": {"plasma_frequency_eV": 4.26, "rms_fermi_velocity_1e5_m_per_s": 5.13, "resistivity_times_mean_free_path_1e-16_ohm_m2": 15.6, "lowest_plasma_frequency_eV": 3.37, "highest_plasma_frequency_eV": 5.62, "resistivity_times_mean_free_path_along_best_axis_1e-16_ohm_m2": 9.34, "resistivity_times_mean_free_path_along_worst_axis_1e-16_ohm_m2": 23.5}, "ground_state": {"method": "r²SCAN", "program": "dft", "energy_above_hull_meV_per_atom": 0, "magnetic_order": "none"}, "notes_on_the_results": {"notes": ["The plasma frequency is 3.37 eV in the ab plane and 5.62 along c, with a root mean square of 4.26. On their own k-mesh, these sums have 0.47 states per eV and atom at the Fermi level.", "The resistivity times λ is 23.5 × 10⁻¹⁶ Ω m² in the ab plane and 9.34 along c, with a harmonic mean of 15.6."]}, "run_times": {"this_property": ["r²SCAN single point with band energies, 3 runs (5 atoms, 512 k-points): from 12 s (bands at 89 k-points) to 23 s (bands at 320 k-points) on 4 vCPUs (AMD EPYC), summing to 49 s.", "BoltzTraP2, band interpolation and Boltzmann transport, 2 runs (5 atoms, 4 bands): 6 s (89 irreducible k-points) and 6 s (210 irreducible k-points) on 4 vCPUs (Intel Xeon).", "Together these used 4.1 vCPU-minutes."]}}